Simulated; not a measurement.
{"formula": "BaPbGeO4", "space_group": "P2_12_12_1", "property": "refractive index and optical absorption", "method": {"name": "r²SCAN with spin–orbit coupling, by independent particles, with the shift that would give HSE06's gap without the coupling, and without excitons, local fields or phonons", "program": "dft", "known_error": "In our tests it missed 15 measured gaps of compounds of Tl, Pb or Bi by 0.4 eV on average, mostly too low, and eight refractive indices were 4% too high."}, "notes": ["Each transition is smeared by 0.1 eV, which limits how well an onset is placed.", "The remaining notes are on the crystal's structure and ground state.", "The gap in r²SCAN is typically 20 to 30% too narrow, by our tests.", "With spin–orbit coupling a gap in r²SCAN is usually too narrow, so it needn't be nearer the real one than the gap without."], "structure": {"cell": {"a": 6.23, "b": 7.69, "c": 10.209}, "sites": [["Ba", "4a", 0.0222, 0.2503, 0.2142], ["Pb", "4a", 0.0688, 0.4508, 0.5909], ["Ge", "4a", 0.0198, 0.958, 0.5902], ["O", "4a", 0.0636, 0.5496, 0.0603], ["O", "4a", 0.0885, 0.7388, 0.5553], ["O", "4a", 0.2, 0.4829, 0.801], ["O", "4a", 0.2434, 0.0482, 0.6662]], "relaxed_in": "r²SCAN", "starting_structure": "a calculated one from the Materials Project"}, "values": {"refractive_index_at_long_wavelengths": 1.96, "electronic_permittivity": 3.85, "refractive_index_at_589_nm": 2.02, "refractive_index_at_589_nm_by_polarisation": {"along a": 2.01, "along b": 2.01, "along c": 2.03}, "birefringence_at_long_wavelengths": 0.015, "birefringence_at_589_nm": 0.019, "abbe_number": 24, "onset_of_direct_absorption_at_1_per_μm_eV": 4.44, "onset_above_band_gap_eV": 0.03, "onset_of_direct_absorption_at_10_per_μm_eV": 4.57, "direct_absorption_at_589_nm_per_μm": 0, "efficiency_of_an_ideal_solar_cell_0.5_μm_thick_by_direct_absorption_percent": 0.0}, "ground_state": {"method": "r²SCAN", "program": "dft", "energy_above_hull_meV_per_atom": 0, "magnetic_order": "none"}, "notes_on_the_results": {"notes": ["Every transition is moved up by 0.80 eV, which without the coupling would make the least direct gap 4.81 eV, as in HSE06. The coupling narrows r²SCAN's least direct gap by 0.38 eV, to 3.64 eV, which the shift makes 4.44 eV. It narrows r²SCAN's band gap by 0.32 eV, and the same change turns the 4.73 eV in HSE06 into 4.41 eV.", "Up to 11 eV, the mean ε₂, smoothed by 0.1 eV, has peaks of 4.1 at 6.9 eV and 3.0 at 9.1 eV.", "Without the coupling, by the same functional and shift, absorption would reach 1 per μm at 4.81 eV, which is 0.08 eV above its band gap of 4.73 eV; the index at 589 nm would be 2.00; the Abbe number would be 26.9; a film's efficiency would be 0.0%."]}, "run_times": {"this_property": ["r²SCAN single point (28 atoms, 24 k-points): 21 s on 4 vCPUs (AMD EPYC).", "HSE06 single point with band energies (28 atoms, 12 k-points, bands at 10 k-points): 1.8 min on 16 vCPUs (AMD EPYC).", "r²SCAN+SOC single point with band energies (28 atoms, 24 k-points, with a search for the band edges over many further k-points): 54 s on 16 vCPUs (AMD EPYC).", "r²SCAN+SOC single point with independent-particle optics (28 atoms, 36 k-points, 972-point k-mesh for the optics, 236 empty bands): 2.5 h on 32 vCPUs (AMD EPYC).", "r²SCAN single point with independent-particle optics (28 atoms, 36 k-points, 972-point k-mesh for the optics, 118 empty bands): 11 min on 16 vCPUs (AMD EPYC).", "r²SCAN single point with independent-particle optics (28 atoms, 36 k-points, 118 empty bands, k·p interpolation between the k-points): 18 min on 4 vCPUs (AMD EPYC).", "Together these used 85 vCPU-hours."]}}